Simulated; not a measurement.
{"formula": "Ag14Sn2Se9", "space_group": "P-1", "property": "relaxed structure and formation energy", "method": {"name": "r²SCAN", "program": "dft", "known_error": "On compounds other than oxides and halides in our tests, it missed measured formation enthalpies by 0.06 eV per atom and volumes by 1.6% on average. Its competing phases and elements may have used any of our builds. Put on one zero, their energies agreed within 0.13 meV per atom in nine of ten, but about one magnetic run in fifty ended in another state."}, "notes": ["DFT took every step of the relaxation. No distortion of lower symmetry was looked for, except any that an order of spins or orbitals brings, so the crystal may be unstable against one.", "The values with spin–orbit coupling rest on a further run, with no atom moved. All the others leave it out.", "The hull is built from a list of measured and predicted phases of these elements, in the same method. Most of those were relaxed by a learned potential and then loosely by DFT, which in a few left the potential's cell as it was.", "In our tests the cohesive energies of 22 transition metals missed by 0.4 eV per atom on average, and a compound carries its elements' errors in proportion.", "A label such as Ag1 counts that element's sites, in the structure's order.", "The formation energy is relative to fcc Ag, grey Sn and trigonal Se.", "Our list of phases has no other structure of this formula, so none was compared.", "r²SCAN puts Cu's and Ag's filled d levels too high, so such a compound's gap is typically 0.6 to 1.1 eV too narrow, and can close."], "caution": "Some of these results are doubtful; see the notes after them.", "structure": {"cell": {"a": 7.392, "b": 8.522, "c": 10.121, "alpha": 86.96, "beta": 86.26, "gamma": 66.87}, "sites": [["Ag", "2i", 0.0114, 0.6169, 0.592], ["Ag", "2i", 0.0259, 0.8793, 0.7537], ["Ag", "2i", 0.062, 0.6619, 0.0364], ["Ag", "2i", 0.1766, 0.8452, 0.4353], ["Ag", "2i", 0.2956, 0.0207, 0.6425], ["Ag", "2i", 0.3201, 0.0813, 0.0808], ["Ag", "2i", 0.3693, 0.782, 0.904], ["Sn", "2i", 0.3886, 0.3343, 0.6925], ["Se", "1a", 0, 0, 0], ["Se", "2i", 0.0022, 0.3218, 0.6907], ["Se", "2i", 0.3087, 0.0867, 0.348], ["Se", "2i", 0.3221, 0.3631, 0.958], ["Se", "2i", 0.3673, 0.6674, 0.6558]], "relaxed_in": "r²SCAN", "before_relaxation": {"source": "a calculated one from the Alexandria database", "space_group": "P-1", "cell": {"a": 7.54, "b": 8.555, "c": 10.221, "alpha": 87.27, "beta": 86.44, "gamma": 65.9}, "sites": [["Ag", "2i", 0.0133, 0.6167, 0.5919], ["Ag", "2i", 0.0272, 0.88, 0.7538], ["Ag", "2i", 0.0581, 0.6601, 0.0372], ["Ag", "2i", 0.1762, 0.8397, 0.4368], ["Ag", "2i", 0.2989, 0.0183, 0.643], ["Ag", "2i", 0.3186, 0.0837, 0.0814], ["Ag", "2i", 0.3702, 0.7776, 0.9065], ["Sn", "2i", 0.3905, 0.3293, 0.6874], ["Se", "1a", 0, 0, 0], ["Se", "2i", 0.0034, 0.3217, 0.6905], ["Se", "2i", 0.3078, 0.0794, 0.3473], ["Se", "2i", 0.3232, 0.3607, 0.9548], ["Se", "2i", 0.3711, 0.6694, 0.6563]]}}, "values": {"formation_energy_eV_per_atom": -0.114, "energy_above_hull_meV_per_atom": 86, "cohesive_energy_eV_per_atom": 2.89, "band_gap_eV": 0.67, "gap_is_direct": false, "least_direct_gap_eV": 0.73, "density_g_per_cm3": 6.98, "volume_Å3_per_atom": 23.39, "magnetic_order": "none", "formation_energy_with_spin_orbit_eV_per_atom": -0.11, "band_gap_with_spin_orbit_eV": 0.66, "least_direct_gap_with_spin_orbit_eV": 0.71, "dimensions_of_bonding": 3, "is_polar": false, "nearest_neighbours_Å": {"Ag–Se": 2.59, "Sn–Se": 2.71}, "neighbours": {"Ag1 and Ag5": "4 Se at 2.67 to 3.01 Å, 3 Ag at 2.85 to 3.19 Å and 1 Sn at 3.07 to 3.08 Å", "Ag2": "3 Se (1 at 2.63, 1 at 2.65 and 1 at 2.71 Å) and 7 Ag (5 at 2.85 to 2.92 and 2 at 3.29 to 3.33 Å)", "Ag3": "4 Se at 2.64 to 2.93 Å and 4 Ag at 3.05 to 3.36 Å", "Ag4": "3 Se (1 at 2.69, 1 at 2.70 and 1 at 2.76 Å), 4 Ag at 2.92 to 3.16 Å and 1 Sn at 3.19 Å", "Ag6": "3 Se (1 at 2.65, 1 at 2.70 and 1 at 2.89 Å) and 5 Ag at 2.88 to 3.08 Å", "Ag7": "3 Se (1 at 2.59, 1 at 2.75 and 1 at 2.78 Å) and 5 Ag at 2.86 to 3.19 Å", "Sn": "4 Se (3 at 2.71 to 2.90 and 1 at 3.43 Å) and 3 Ag (1 at 3.07, 1 at 3.08 and 1 at 3.19 Å) [SnSe₄, with angles of 86 to 144°; 1 more Se at 3.85 Å]", "Se1": "8 Ag at 2.71 to 2.89 Å", "Se2": "5 Ag at 2.67 to 2.88 Å and 1 Sn at 2.90 Å", "Se3": "6 Ag at 2.65 to 3.01 Å and 1 Sn at 3.43 Å", "Se4": "4 Ag at 2.59 to 2.93 Å and 1 Sn at 2.71 Å", "Se5": "5 Ag at 2.63 to 2.94 Å and 1 Sn at 2.79 Å"}, "lowest_mixture_of_other_formulas": [{"formula": "Ag8SnSe6", "space_group": "Pmn2_1", "share_of_atoms": 0.84, "formation_energy_eV_per_atom": -0.212, "structure_is_from": "the Materials Project"}, {"formula": "Ag", "share_of_atoms": 0.112}, {"formula": "SnSe", "space_group": "Pnma", "share_of_atoms": 0.048, "formation_energy_eV_per_atom": -0.455, "structure_is_from": "the Materials Project"}], "energy_above_that_mixture_meV_per_atom": 86, "lower_form_from_a_second_start": {"space_group": "P-1", "cell": {"a": 7.521, "b": 8.375, "c": 9.984, "alpha": 88.04, "beta": 87.12, "gamma": 68.09}, "sites": [["Ag", "2i", -0.2395, 0.6882, 0.6392], ["Ag", "2i", -0.0026, 0.8998, 0.7342], ["Ag", "2i", 0.0489, 0.6547, 0.0369], ["Ag", "2i", 0.1524, 0.8117, 0.4574], ["Ag", "2i", 0.2561, 0.0662, 0.5879], ["Ag", "2i", 0.3144, 0.1099, 0.0671], ["Ag", "2i", 0.356, 0.7694, 0.9479], ["Sn", "2i", 0.3262, 0.3944, 0.6585], ["Se", "1a", 0, 0, 0], ["Se", "2i", -0.0371, 0.3741, 0.6923], ["Se", "2i", 0.3692, -0.0151, 0.3159], ["Se", "2i", 0.324, 0.3802, 0.934], ["Se", "2i", 0.3533, 0.7168, 0.678]]}}, "notes_on_the_results": {"notes": ["With a gap as narrow as this crystal's, r²SCAN can put the wrong valley lowest, as it does in Ge.", "Through its 3 to 4 Se, each Ag shares edges with 1 to 4 Ag and 0 to 1 Sn, and corners with 9 to 13 Ag (Ag–Se–Ag 63 to 180°) and 1 to 3 Sn. Through its 4 Se, Sn shares edges with 3 Ag, and corners with 14 Ag.", "Started from a learned potential's guess instead, DFT relaxes the crystal into another form, with space group P-1 and 23.31 Å³ per atom, which is 6 meV per atom lower, and which the energy above the hull doesn't count.", "Neighbours in that form: Ag1 has 3 Se (1 at 2.55, 1 at 2.59 and 1 at 2.99 Å, the nearest two 154° apart), 3 Ag (1 at 2.98, 1 at 3.14 and 1 at 3.35 Å) and 1 Sn at 3.23 Å. Ag2 has 3 Se (1 at 2.58, 1 at 2.63 and 1 at 2.81 Å) and 5 Ag at 2.94 to 3.14 Å. Ag3 has 4 Se at 2.65 to 2.93 Å and 3 Ag (1 at 2.90, 1 at 2.93 and 1 at 3.07 Å) [AgSe₄, with angles of 83 to 128°]. Ag4 has 3 Se (1 at 2.59, 1 at 2.66 and 1 at 2.86 Å) and 4 Ag at 2.90 to 2.95 Å. Ag5 has 4 Se at 2.83 to 2.90 Å, 4 Ag at 2.90 to 3.08 Å and 1 Sn at 3.10 Å. Ag6 has 3 Se (1 at 2.61, 1 at 2.65 and 1 at 2.95 Å) and 6 Ag at 2.93 to 3.35 Å. Ag7 has 4 Se (3 at 2.59 to 2.75 and 1 at 3.36 Å) and 4 Ag at 2.90 to 3.35 Å. Sn has 4 Se (1 at 2.75, 2 at 2.80 and 1 at 3.16 Å) and 2 Ag at 3.10 and 3.23 Å [SnSe₄, all to one side, with angles of 84 to 132°]. Se1 has 8 Ag at 2.69 to 2.95 Å. Se2 has 4 Ag at 2.55 to 2.88 Å and 1 Sn at 2.80 Å. Se3 has 6 Ag at 2.59 to 2.90 Å and 1 Sn at 3.16 Å. Se4 has 5 Ag (4 at 2.59 to 2.93 and 1 at 3.36 Å) and 1 Sn at 2.75 Å. Se5 has 5 Ag at 2.58 to 2.99 Å and 1 Sn at 2.80 Å.", "The other values and the later notes are of the crystal, and not of that form.", "No moments survive from a start with parallel spins.", "The band gap is indirect, from a point near k = (0.32, 0.2, −0.37) to a point near k = (−0.02, 0.03, 0.19). The least direct gap lies at a point near k = (0, 0.1, 0.17). Here k is in the reciprocal axes of the conventional cell."]}, "run_times": {"relaxation_and_ground_state": ["The learned potential PET-MAD, first guess at the structure, which DFT may not use (25 atoms): 15 s on 4 vCPUs (AMD EPYC).", "r²SCAN single point, 8 runs (25 atoms): from 11 s (18 k-points, spin-polarised) to 50 s (96 k-points) on 16 vCPUs, summing to 3.5 min.", "r²SCAN relaxation, 4 runs (25 atoms): from 13 s (48 k-points, 2 steps) to 2.0 min (48 k-points, 14 steps) on 16 vCPUs, summing to 4.0 min.", "r²SCAN single point with band energies, 4 runs (25 atoms, 48 k-points): from 27 s (bands at 15 k-points) to 72 s (bands at 76 k-points) on 16 vCPUs (Intel Xeon), summing to 3.4 min.", "r²SCAN+SOC single point with band energies (25 atoms, 24 k-points, bands at 16 k-points): 91 s on 16 vCPUs (Intel Xeon).", "Together these used 3.3 vCPU-hours."]}}